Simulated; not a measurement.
{"material": "amorphous SiO₂/largely crystalline HfO₂ with an oxide layer of 50% Po and 50% Y, at 3.6×10¹⁴ cations/cm²", "family": "thinner and thicker dipole layers between amorphous silica and largely crystalline hafnia", "design": {"dopant": "Y", "codopant": "Po", "share": 50, "cations": 4}, "added_cations_1e14_per_cm2": {"Po": 1.81, "Y": 1.81}, "method": "Learned potentials made this structure. NEP89 quenched the two films, and PET-MAD relaxed them, and then, with every mass set to 25 u, melted the middle of the stack at 5000 K, held it at 3200 K for 4.5 ps, cooled it to 1400 K in 9 ps and then to 100 K, and relaxed it. r²SCAN at 500 eV (PAW, Γ point, dipole correction) then relaxed it for up to 12 steps, towards 0.12 eV/Å. Atoms tagged 0 stayed where the potentials put them, and those tagged 2 moved as one body. The undoped stacks' and crystalline oxides' values were calculated beforehand in the DFT code, with the same PAW files. A threshold shift is the vacuum step of a blank, which is the same stack with a layer of HfO₂, less this stack's. The blank's layer has as many cations as this one. What HSE06 adds to the blank is taken from a blank with eight. No cell was tested for whether bonds still join the silica to the hafnia.", "check_against_measurements": "At this dose the method failed its check. With La, Al and Y, mean shifts from the blank were 0.165 V off, where predicting no shift gives 0.166, though the three came out in the measured order. From the stack with no layer, which wasn't the check's zero, they were 0.05 V off. The measured values were interpolated or scaled from other doses, and the other elements and quantities are unchecked at this one. No measured shift was compared for Po. Measured with Y alone, in other stacks: −0.14 V for 0.1 nm of its oxide, and −0.22 V for 0.7 nm (Zheng et al., IEEE Transactions on Electron Devices, 2022).", "limits": "There is no silicon channel, gate metal or fixed charge, and the layer was put at the interface by hand. The potentials have no explicit long-range electrostatics. PET-MAD's energies favour large dipoles more than r²SCAN's do, so it probably exaggerates differences between layers. The slab's free faces can set its gap. The melt's height is fixed by an assumed volume for each oxide, which the added thickness mostly repeats.", "note": "This is one small glass. Its step scatters from glass to glass by 0.6 to 1.2 V, depending on the layer, so only the mean of many is a prediction. A state's shares are as the DFT code divides it among the atoms, and another division would give other shares.", "zero_of_the_shifts": "The blank only adds HfO₂ to HfO₂, which should shift nothing, yet its vacuum step lies 0.21 ± 0.05 V from that of the stack with no layer, for an unknown cause. So the zero of these shifts is unsure by about that much, and those from the blank were mostly more negative than the measured ones.", "threshold_shift_of_all_cells_V": {"mean": -0.517, "standard_error": 0.073, "cells": 127, "mean_from_the_stack_with_no_layer": -0.297}, "r2SCAN": {"vacuum_step_hafnia_less_silica_eV": -0.608, "slab_gap_eV": 3.872, "highest_filled_state_shares": {"O": 0.95, "Si": 0.0, "Hf": 0.05, "Po": 0.0, "Y": 0.0}, "lowest_empty_state_shares": {"O": 0.49, "Si": 0.04, "Hf": 0.02, "Po": 0.44, "Y": 0.01}, "threshold_shift_V": -0.814, "largest_force_left_eV_per_angstrom": 0.083, "dopants": {"Po": {"effective_coordination_number": 4.6, "oxygen_bond_angstrom": 2.154, "share_of_its_oxygens_on_Si": 0.62, "share_of_its_oxygens_on_Hf": 0.25}, "Y": {"effective_coordination_number": 4.53, "oxygen_bond_angstrom": 2.228, "share_of_its_oxygens_on_Si": 0.73, "share_of_its_oxygens_on_Hf": 0.55}}, "Si_O_Si_bridges": 37, "oxygens_on_one_Si": 22, "O_O_bonds": 0}, "HSE06_on_that_structure": {"vacuum_step_hafnia_less_silica_eV": -0.668, "slab_gap_eV": 4.879}, "structure_from_the_learned_potentials": {"cell_angstrom": [10.5, 10.5, 28.0], "elements": "O Si Si Si O O O Si O O O O O O O Si O O Si Si O O Si O O Si O O Si O Si O Si O Si O O O Si O O O O O Si Si O O O Si O O O O Si O O Si O O O O O Si O Si O Si Si Si O O O O Hf O O O Hf Hf O Hf O Hf Hf O O Hf O O O O Hf O O O O Hf Hf O O O Hf O O Hf O O O O Hf O Hf Hf O O Hf Hf Hf O O O O O O O O O Hf O O Hf Hf Hf Hf O O O O Hf O O O O Po O O Po O Y O O Y O O", "tags": "00010101100101010011101101110001011110000001000010010101011110101100010112121211111222221212111212222222112122211212121121221211112122121122211111111111111", "positions_angstrom": [[7.743, 0.365, 5.572], [9.655, 6.299, 8.19], [7.18, 1.645, 6.447], [9.778, 7.214, 11.124], [1.966, 5.513, 5.774], [5.183, 4.284, 11.708], [10.245, 7.582, 7.406], [1.608, 9.02, 10.235], [0.806, 7.651, 10.674], [6.762, 8.245, 5.377], [7.498, 1.3, 8.025], [9.655, 1.968, 10.354], [8.402, 5.485, 7.54], [6.27, 9.298, 12.103], [0.429, 5.288, 8.112], [5.534, 2.687, 11.567], [3.124, 0.401, 6.798], [3.268, 7.054, 7.536], [2.385, 4.668, 16.858], [2.773, 2.874, 11.103], [3.915, 6.319, 12.339], [9.973, 4.476, 5.82], [5.087, 5.935, 11.264], [3.882, 7.378, 18.626], [5.882, 6.712, 7.365], [9.23, 5.392, 13.796], [8.799, 8.444, 11.511], [7.385, 10.133, 10.055], [1.796, 0.036, 7.668], [5.55, 1.588, 6.247], [4.544, 6.226, 8.123], [2.853, 9.235, 11.208], [3.195, 3.532, 8.215], [9.224, 6.548, 9.737], [5.937, 2.02, 14.472], [4.191, 1.992, 10.918], [5.377, 1.736, 12.931], [1.057, 1.199, 8.563], [6.973, 10.341, 8.574], [4.412, 6.795, 5.238], [4.245, 4.676, 7.74], [9.366, 8.758, 5.386], [4.045, 2.17, 8.323], [6.412, 6.656, 11.762], [7.913, 9.271, 5.966], [8.308, 4.665, 6.143], [7.144, 5.593, 5.339], [2.264, 9.379, 8.714], [2.479, 8.348, 15.693], [2.872, 6.86, 5.958], [5.365, 10.351, 8.216], [4.717, 6.257, 9.734], [7.734, 9.245, 7.615], [0.389, 10.094, 10.455], [6.051, 6.814, 5.753], [2.716, 3.82, 9.785], [7.751, 3.126, 6.117], [7.753, 9.643, 11.524], [5.478, 5.992, 14.492], [5.818, 8.849, 16.715], [1.531, 3.264, 16.902], [1.903, 3.441, 7.203], [9.703, 6.275, 12.468], [0.908, 4.65, 6.68], [7.837, 4.575, 13.495], [1.387, 9.6, 15.589], [0.64, 10.018, 6.697], [0.274, 8.526, 6.206], [4.538, 0.976, 7.365], [0.505, 1.155, 10.087], [1.712, 7.989, 5.568], [6.954, 2.437, 10.944], [6.354, 7.627, 19.115], [2.245, 5.861, 20.941], [7.354, 2.497, 18.458], [10.218, 2.366, 20.734], [6.249, 0.612, 18.996], [2.246, 9.362, 20.944], [0.136, 2.438, 18.377], [5.26, 5.822, 18.571], [10.414, 4.355, 14.117], [10.226, 5.7, 18.645], [8.656, 9.432, 17.045], [3.711, 9.36, 22.341], [6.376, 0.617, 21.239], [7.491, 2.368, 20.942], [4.963, 5.866, 20.757], [6.376, 7.615, 21.24], [8.939, 1.133, 18.598], [5.006, 0.614, 22.714], [0.893, 0.658, 19.092], [7.822, 4.117, 22.758], [4.215, 9.799, 15.76], [6.298, 4.114, 19.146], [1.013, 4.11, 19.178], [7.488, 9.367, 20.944], [1.415, 5.962, 17.256], [3.711, 2.36, 22.341], [8.968, 2.366, 22.322], [10.26, 7.616, 22.689], [7.82, 0.618, 22.757], [10.217, 5.865, 20.734], [3.71, 5.86, 22.339], [4.963, 9.366, 20.758], [8.947, 6.912, 17.884], [9.93, 9.815, 18.597], [2.563, 7.61, 22.758], [7.458, 8.296, 14.58], [2.563, 4.111, 22.757], [5.007, 7.612, 22.714], [1.132, 0.611, 21.222], [5.298, 3.521, 14.638], [6.93, 4.701, 15.408], [1.131, 4.11, 21.219], [2.761, 3.5, 12.616], [2.563, 0.61, 22.762], [6.005, 7.687, 13.469], [8.968, 5.864, 22.322], [2.235, 7.907, 17.739], [3.79, 4.807, 17.616], [10.262, 4.112, 22.69], [7.536, 2.057, 14.282], [10.259, 0.615, 22.69], [5.007, 4.114, 22.715], [6.473, 5.997, 16.928], [4.964, 2.367, 20.758], [0.855, 9.45, 17.152], [3.548, 9.732, 17.711], [5.28, 9.314, 18.658], [0.78, 7.668, 19.111], [2.246, 2.359, 20.943], [7.672, 7.716, 16.531], [1.131, 7.612, 21.219], [8.967, 9.365, 22.322], [3.946, 4.842, 13.724], [7.49, 5.866, 20.942], [10.247, 1.552, 16.26], [9.093, 3.834, 18.384], [7.821, 7.615, 22.756], [6.376, 4.116, 21.24], [10.216, 9.365, 20.734], [10.189, 1.51, 13.636], [7.014, 3.091, 16.64], [2.377, 0.35, 15.212], [8.744, 2.392, 12.215], [2.656, 4.711, 15.209], [1.642, 1.743, 11.111], [9.064, 0.351, 15.043], [4.495, 8.985, 13.926], [1.137, 2.738, 14.752], [0.097, 9.455, 14.648], [8.335, 0.358, 12.407], [4.318, 10.275, 12.157], [8.623, 6.04, 15.242], [5.275, 0.93, 15.411]]}, "structure_after_r2SCAN": {"cell_angstrom": [10.5, 10.5, 28.0], "elements": "O Si Si Si O O O Si O O O O O O O Si O O Si Si O O Si O O Si O O Si O Si O Si O Si O O O Si O O O O O Si Si O O O Si O O O O Si O O Si O O O O O Si O Si O Si Si Si O O O O Hf O O O Hf Hf O Hf O Hf Hf O O Hf O O O O Hf O O O O Hf Hf O O O Hf O O Hf O O O O Hf O Hf Hf O O Hf Hf Hf O O O O O O O O O Hf O O Hf Hf Hf Hf O O O O Hf O O O O Po O O Po O Y O O Y O O", "tags": "00010101100101010011101101110001011110000001000010010101011110101100010112121211111222221212111212222222112122211212121121221211112122121122211111111111111", "positions_angstrom": [[7.743, 0.365, 5.572], [9.655, 6.299, 8.19], [7.18, 1.645, 6.447], [9.873, 7.312, 11.087], [1.966, 5.513, 5.774], [5.382, 4.437, 11.692], [10.245, 7.582, 7.406], [1.714, 9.083, 10.269], [0.899, 7.718, 10.64], [6.762, 8.245, 5.377], [7.498, 1.3, 8.025], [9.903, 2.15, 10.402], [8.402, 5.485, 7.54], [6.429, 9.518, 12.075], [0.429, 5.288, 8.112], [5.717, 2.831, 11.547], [3.124, 0.401, 6.798], [3.268, 7.054, 7.536], [2.719, 4.949, 16.81], [2.938, 2.963, 11.11], [4.085, 6.471, 12.291], [9.973, 4.476, 5.82], [5.251, 6.082, 11.222], [4.245, 7.72, 18.549], [5.882, 6.712, 7.365], [9.486, 5.564, 13.796], [8.902, 8.547, 11.484], [7.527, 10.228, 10.013], [1.796, 0.036, 7.668], [5.55, 1.588, 6.247], [4.544, 6.226, 8.123], [3.006, 9.304, 11.185], [3.195, 3.532, 8.215], [9.279, 6.601, 9.737], [6.176, 2.223, 14.424], [4.385, 2.15, 10.877], [5.519, 1.908, 12.926], [1.057, 1.199, 8.563], [6.973, 10.341, 8.574], [4.412, 6.795, 5.238], [4.245, 4.676, 7.74], [9.366, 8.758, 5.386], [4.045, 2.17, 8.323], [6.577, 6.829, 11.67], [7.913, 9.271, 5.966], [8.308, 4.665, 6.143], [7.144, 5.593, 5.339], [2.264, 9.379, 8.714], [2.803, 8.591, 15.613], [2.872, 6.86, 5.958], [5.365, 10.351, 8.216], [4.78, 6.317, 9.71], [7.734, 9.245, 7.615], [0.531, 10.18, 10.559], [6.051, 6.814, 5.753], [2.754, 3.874, 9.778], [7.751, 3.126, 6.117], [7.922, 9.806, 11.493], [5.715, 6.206, 14.425], [6.166, 9.166, 16.646], [1.883, 3.535, 16.838], [1.903, 3.441, 7.203], [9.864, 6.401, 12.43], [0.908, 4.65, 6.68], [8.113, 4.7, 13.524], [1.718, 9.839, 15.457], [0.64, 10.018, 6.697], [0.274, 8.526, 6.206], [4.538, 0.976, 7.365], [0.668, 1.225, 10.137], [1.712, 7.989, 5.568], [7.137, 2.57, 10.949], [6.732, 7.982, 19.012], [2.651, 6.226, 20.849], [7.719, 2.811, 18.406], [10.624, 2.73, 20.643], [6.629, 0.957, 18.903], [2.652, 9.726, 20.852], [0.512, 2.765, 18.316], [5.599, 6.152, 18.508], [10.707, 4.585, 14.115], [10.578, 6.007, 18.565], [9.015, 9.747, 16.954], [4.118, 9.725, 22.25], [6.782, 0.982, 21.148], [7.897, 2.733, 20.85], [5.369, 6.231, 20.665], [6.782, 7.98, 21.148], [9.317, 1.456, 18.533], [5.412, 0.979, 22.622], [1.287, 0.985, 18.988], [8.228, 4.482, 22.666], [4.546, 10.029, 15.706], [6.697, 4.477, 19.056], [1.405, 4.455, 19.084], [7.894, 9.732, 20.853], [1.767, 6.266, 17.187], [4.117, 2.724, 22.25], [9.374, 2.73, 22.23], [10.667, 7.98, 22.597], [8.226, 0.983, 22.665], [10.623, 6.229, 20.642], [4.116, 6.225, 22.247], [5.369, 9.73, 20.666], [9.325, 7.22, 17.773], [10.335, 10.144, 18.511], [2.969, 7.974, 22.666], [7.73, 8.508, 14.511], [2.97, 4.475, 22.665], [5.413, 7.976, 22.623], [1.538, 0.975, 21.13], [5.59, 3.738, 14.59], [7.179, 4.968, 15.382], [1.538, 4.475, 21.128], [2.956, 3.606, 12.613], [2.969, 0.975, 22.67], [6.281, 7.886, 13.405], [9.374, 6.229, 22.23], [2.587, 8.207, 17.659], [4.135, 5.113, 17.553], [10.668, 4.477, 22.598], [7.756, 2.143, 14.191], [10.665, 0.98, 22.598], [5.413, 4.479, 22.624], [6.771, 6.332, 16.848], [5.37, 2.732, 20.667], [1.214, 9.762, 17.03], [3.886, 10.043, 17.63], [5.632, 9.661, 18.585], [1.137, 8.048, 19.019], [2.652, 2.724, 20.852], [8.003, 8.004, 16.481], [1.537, 7.976, 21.128], [9.373, 9.73, 22.23], [4.208, 5.029, 13.674], [7.896, 6.23, 20.851], [10.598, 1.794, 16.196], [9.474, 4.165, 18.299], [8.228, 7.98, 22.664], [6.782, 4.481, 21.148], [10.623, 9.73, 20.643], [10.435, 1.776, 13.572], [7.363, 3.351, 16.57], [2.706, 0.564, 15.0], [8.93, 2.532, 12.215], [2.954, 4.978, 15.162], [1.897, 1.746, 11.103], [9.415, 0.581, 15.032], [4.772, 9.143, 13.906], [1.437, 2.965, 14.682], [0.404, 9.694, 14.549], [8.6, 0.495, 12.33], [4.398, 10.416, 12.178], [8.889, 6.273, 15.193], [5.528, 1.198, 15.436]]}, "run_times": ["melt and quench of 2 cells with the learned potential PET-MAD, 64 runs (155 atoms): 2,011 to 4,575 s each on 4 vCPUs (AMD EPYC, Intel Xeon).", "r²SCAN relaxation, 128 runs (155 atoms): 317 to 1,698 s each on 16 vCPUs (AMD EPYC, Intel Xeon).", "HSE06 single point, 4 runs (155 atoms): 602 to 861 s each on 16 vCPUs (AMD EPYC)."]}